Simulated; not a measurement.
{"formula": "Bi2Mo3O12", "space_group": "P2_1/c", "property": "the electronic and static permittivities, Born charges and optical vibrations at Γ", "method": {"name": "the dielectric response, starting from the crystal as relaxed in HSE06", "program": "our DFT code", "run_in": "HSE06", "by_quantity": ["birefringence: HSE06, of the electrons alone, at long wavelengths; in size", "refractive index: HSE06, of the electrons alone, at long wavelengths"], "in_general": "Perturbation theory gives the electronic permittivity and, except in most magnets, the Born charges. Where it can't take the ground state's functional, another stands in. Harmonic vibrations give the ions' part. Against measurements, r²SCAN's electronic permittivity was typically 5% off (HSE06's 2%), at worst 31% high or 66% low, and the top frequency 3%. Across 120 crystals, r²SCAN's static permittivity was typically 4% off below 20, and 21% above. Our DFT code gives the electrons' response and force constants. A repeat uses VASP. Our own scripts take slopes where runs give only forces or Berry phases, impose symmetry and sum rules, find the modes, and apply Gonze and Lee's formulas.", "caveats": ["Our DFT code calculated the response to a field and the vibrations at Γ by perturbation theory in HSE06, for the relaxed crystal. The force constants come from a coarser k-mesh than usual, and are corrected by the change that r²SCAN shows between the two. The field's k-mesh was a little too coarse. So the response is corrected by two thirds of the change that r²SCAN shows from that mesh to a converged one, since HSE06's electronic permittivity changed by about that share in our tests.", "Those differ slightly, which adds to the error of any difference between the runs, and can by itself fail a check."]}, "values": {"electronic_permittivity": 4.4, "static_permittivity": 21.2, "refractive_index": 2.097, "birefringence": 0.132, "lowest_optical_vibration_at_Γ_in_cm⁻¹": 30, "highest_vibration_at_Γ_without_the_longitudinal_shift_in_cm⁻¹": 1029, "highest_vibration_at_Γ_with_the_longitudinal_shift_in_cm⁻¹": 1029}, "structure": {"cell": {"a": 7.731, "b": 11.601, "c": 12.064, "beta": 113.85}, "sites": [["Bi", "4e", 0.0862, 0.1314, 0.4106], ["Bi", "4e", 0.2566, 0.6347, 0.7495], ["Mo", "4e", 0.0356, 0.6117, 0.4184], ["Mo", "4e", 0.2672, 0.1361, 0.8065], ["Mo", "4e", 0.4262, 0.6497, 0.1119], ["O", "4e", 0.0463, 0.2094, 0.8044], ["O", "4e", 0.0612, 0.056, 0.2391], ["O", "4e", 0.1288, 0.2079, 0.0769], ["O", "4e", 0.1275, 0.55, 0.5773], ["O", "4e", 0.1663, 0.0657, 0.67], ["O", "4e", 0.2208, 0.6957, 0.1505], ["O", "4e", 0.2222, 0.6971, 0.4302], ["O", "4e", 0.3028, 0.5683, 0.9837], ["O", "4e", 0.3055, 0.0345, 0.9131], ["O", "4e", 0.3689, 0.2054, 0.4199], ["O", "4e", 0.4619, 0.05, 0.2802], ["O", "4e", 0.4971, 0.1855, 0.8026]], "relaxed_in": "HSE06", "starting_structure": "a calculated one from the Materials Project"}, "notes_on_the_results": {"notes": ["Our DFT code calculated the response to a field and the vibrations at Γ by perturbation theory in HSE06, for the relaxed crystal. The force constants come from a coarser k-mesh than usual, and are corrected by the change that r²SCAN shows between the two. The field's k-mesh was a little too coarse. So the response is corrected by two thirds of the change that r²SCAN shows from that mesh to a converged one, since HSE06's electronic permittivity changed by about that share in our tests. Uncorrected, its mean is 4.35.", "Electronic permittivity ε∞, with the ions held: 4.20 along b, and from 4.24 to 4.76 in the plane of a and c, with a mean of 4.40. Well below the gap and above the vibrations, the mean gives a refractive index of 2.097, and the birefringence is 0.132.", "Born charges in e, as means over directions, with their range over an element's sites: Bi +4.96 to +5.07, Mo +4.97 to +5.76, O −2.78 to −1.30.", "Static permittivity, with the ions free and the cell held: 16.0 along b, and from 14.5 to 33.0 in the plane of a and c, with a mean of 21.2. Of the 16.8 that the ions add to the mean, 2.91 comes from the vibration at 91 cm⁻¹ (kinetic energy 37% Mo, 35% O and 28% Bi). The lowest vibration that adds 0.1 or more is at 34 cm⁻¹ (59% Bi, 23% Mo and 18% O), and adds 0.13. The polar vibrations' mean frequency, weighted by what each adds and taken over inverse squares, is 94 cm⁻¹.", "Optical vibrations at Γ, without the longitudinal shift, run from 30 to 1029 cm⁻¹, and number 201. The lowest one's kinetic energy is 62% Bi, 21% Mo and 17% O, and the highest one's 87% O and 12% Mo. With the field that a long polar wave brings, the polar vibrations reach 1028 cm⁻¹ at most, so the highest frequency is still the 1029 of one that isn't polar."]}, "run_times": {"this_calculation": ["Our DFT code, HSE06 DFPT Γ-point phonons with their ground state (68 atoms, 4 k-points): 59 min on 32 vCPUs (AMD EPYC).", "Our DFT code, r²SCAN DFPT Γ-point phonons with their ground state, 2 runs (68 atoms): 3.4 min (4 k-points) and 6.8 min (12 k-points) on 16 vCPUs (AMD EPYC).", "Our DFT code, HSE06 single point (68 atoms, 4 k-points): 72 s on 16 vCPUs (Intel Xeon).", "Our DFT code, HSE06 DFPT permittivity and Born charges with their ground state (68 atoms, 4 k-points): 61 min on 32 vCPUs (Intel Xeon).", "Our DFT code, r²SCAN DFPT permittivity and Born charges with their ground state (68 atoms, 4 k-points): 17 min on 16 vCPUs (Intel Xeon).", "Our DFT code, r²SCAN DFPT permittivity and Born charges with their ground state (68 atoms, 12 k-points, further k-points of its own for the field's response): 1.8 min on 16 vCPUs (Intel Xeon).", "Together these used 72 vCPU-hours."]}}